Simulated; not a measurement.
{"subject": "Diffusion of one Mo adatom on Ru(0001)", "series": ["Adatoms on Ru(0001), in which the adatom changes", "Mo adatoms on metals' close-packed faces, in which the substrate's metal changes"], "substrate": "The cell has Ru₆₄ and one adatom, in 10.79 × 10.79 Å at 60°, and is 21.9 Å high. It was cut from the hcp crystal (a = 2.697 Å in r²SCAN+rVV10, and r²SCAN+rVV10's c/a of 1.577), with close-packed rows along x, and its lowest 32 atoms are held. The clean slab was relaxed in each semilocal method, also from one random shake, which found nothing lower by over 0.02 eV. No other reconstruction was tried, whatever the real face does.", "method": {"r²SCAN+rVV10": "Plane-wave PAW in the DFT code, with a cutoff of 450 eV (the middle of a smooth one), 3 × 3 k-points centred on Γ, Gaussian smearing of 0.15 eV extrapolated to zero, and a dipole correction. Sites and saddles were run without spin, unless a test of each found a lower magnetic state. Each site and saddle is converged to 0.03 eV/Å on DFT's own forces, and each saddle's DFT curvature along its path is negative or nearly zero, unless a doubt says otherwise. Forces had an SCF tolerance of 1e-6 eV an atom, which is looser than the default. Each energy had the default, and the program's search for lower electronic states.", "PBEsol": "Converged in the same way at its own lattice constant (-0.2%), with a cutoff of 420 eV. Its points began at r²SCAN+rVV10's, and it had no search of its own for other sites or paths.", "RPBE": "Converged in the same way at its own lattice constant (+1.4%), with a cutoff of 420 eV. Its points began at r²SCAN+rVV10's, and it had no search of its own for other sites or paths.", "search": "The learned potential PET-MAD-S v1.6.0 and then PET-OMAD-S v1.0.0, corrected to this case's 13 r²SCAN+rVV10 points, proposed the structures. From 6 unlike places it found 2 sites and traced 2 paths between sites, and 1 exchange with one surface atom, of which DFT followed the lowest if it came within about 0.6 eV of the hops. Every energy here is DFT's, but which sites a saddle joins, and the stability of each point in other directions, rest on that corrected potential. An exchange that DFT didn't follow can still end far below the adatom's lowest site.", "left_out": "The energies have no zero-point or thermal part, and no spin–orbit coupling. The cell is neutral, and the surface has no defects but those named."}, "known_errors": ["Against 87 measured barriers on flat faces, mostly of metals, r²SCAN+rVV10's median error is 26% (0.08 eV), more often too high than too low, which misses our mark of 20%. Between cases that share an adatom or a substrate and differ by over 0.1 eV, it has the right order in 169 of 186 pairs, with a mean error of 47% of the mean difference. The measurements have errors too, and those of different laboratories sometimes differ severalfold. On the 67 that all three have, the median errors are 25% in r²SCAN+rVV10, 26% in PBEsol and 19% in RPBE.", "Against 26 measured adsorption energies of metal atoms, nearly all on metals, r²SCAN+rVV10's median error is 26% (0.53 eV; always guessing the measured median gives 15%), and it binds too strongly in 21. That misses our mark of 10%.", "A harder search from other starts, begun on another potential, was made for 24 random cases of this sort. It changed none of 31 barriers by over 0.03 eV, and 2 more had a value in only one of the searches. Rearranged structures are only met by chance, and it met one over 0.1 eV below the usual search's lowest in 1 of those cases. In one its lowest site was 1.6 eV (20%) higher.", "In 15 random cases on flat metals, two more layers with a finer k-mesh and more vacuum changed barriers by a mean of 0.01 eV (2% of their mean size) and at most 0.03 eV, and adsorption energies by a mean of 0.04 eV (1% or less of their mean size) and at most 0.14 eV. In 1 case the larger cell gave no barrier. In one more the two cells' lowest sites were unlike structures, 2.8 eV apart.", "In 11 random cases on flat metals, a wider cell changed barriers by a mean of 0.01 eV (3% of their mean size) and at most 0.07 eV, and adsorption energies by a mean of 0.04 eV (1% of their mean size) and at most 0.11 eV. In one more the two cells' lowest sites were unlike structures, 1.1 eV apart."], "meanings": "An adsorption energy is from the clean slab and the free atom, and is negative where the atom binds. A barrier for hopping is the highest saddle on the lowest route that was found from the adatom's lowest site to a copy of it, less that site's energy. A structure counts as rearranged, and not as a site, if an atom of the slab has left its place, or if the adatom lies over 2 Å below where it would touch the slab from above (by covalent radii).", "energies_eV": {"barrier for hopping, in the easiest direction": {"r²SCAN+rVV10": 0.6, "PBEsol": 0.594, "RPBE": 0.557}, "adsorption energy": {"r²SCAN+rVV10": -5.057, "PBEsol": -6.111, "RPBE": -4.798}}, "agreement_between_methods": ["The barrier for hopping spans 0.043 eV among these 3 methods, or 7% of their mean size.", "The adsorption energy spans 1.313 eV among these 3 methods, or 25% of their mean size.", "They agree on the sign of each energy that more than one of them gives."], "rates_per_second": {"about": "At 25, 100, 250 and 400 °C, for crossing one copy of that saddle from the site that its barrier counts from, by transition-state theory with no tunnelling or recrossing. Every method takes r²SCAN+rVV10's prefactors, which treat the adatom alone, on a held slab, as a quantum harmonic oscillator. The prefactors haven't been checked against measurements, and an error of 0.1 eV in a barrier changes a rate 49-fold at 25 °C and 5.6-fold at 400 °C.", "hopping, in the easiest direction": {"prefactor": "3.0e12, 3.0e12, 3.0e12, 3.0e12 (from vibrations of 3.5, 3.5 and 7.6 THz at the site, and 4.2 and 7.3 THz across the saddle)", "r²SCAN+rVV10": "2.1e2, 2.3e4, 4.9e6, 9.5e7", "PBEsol": "2.7e2, 2.8e4, 5.6e6, 1.1e8", "RPBE": "1.1e3, 8.9e4, 1.3e7, 2.0e8", "fastest_over_slowest": "5.3, 3.8, 2.6, 2.1"}}, "routes_in_r²SCAN+rVV10": {"barrier for hopping, in the easiest direction": "Routes of this height span the whole plane. On the corrected potential one of them has 2 moves, of 1.6 and 1.6 Å, and advances by (-1.4, -2.3) Å."}, "sites_and_saddles_in_r²SCAN+rVV10": {"lowest site": {"place": "an hcp hollow (above an atom of the second layer)", "nearest_neighbours_A": "3 Ru at 2.33", "height_over_the_clean_slab's_outermost_atom_A": 1.72, "most_displaced_atom_of_the_slab": "Ru, by 0.14 Å", "adatom's_Bader_charge_e": 0.51, "adatom's_Hirshfeld_moment_muB": 0.0, "change_in_the_work_function_eV": -0.67, "atoms_around_the_adatom_A": "Mo 0.00 0.00 0.00; Ru 1.44 -0.83 -1.63; Ru 0.00 1.67 -1.63; Ru -1.44 -0.83 -1.63; Ru 2.71 1.56 -1.71; Ru 0.00 -3.13 -1.71; Ru -2.71 1.56 -1.71; Ru 0.00 0.00 -3.80"}, "saddle of the hop": {"energy_over_the_lowest_site_eV": 0.6, "place": "0.3 Å from a bridge", "nearest_neighbours_A": "2 Ru at 2.26, 1 Ru at 2.63", "height_over_the_clean_slab's_outermost_atom_A": 1.74, "most_displaced_atom_of_the_slab": "Ru, by 0.17 Å", "adatom's_Bader_charge_e": 0.5, "adatom's_Hirshfeld_moment_muB": 0.0, "change_in_the_work_function_eV": -0.66, "adatom's_rough_share_of_the_motion_along_the_path": 0.91, "atoms_around_the_adatom_A": "Mo 0.00 0.00 0.00; Ru -0.53 -1.43 -1.67; Ru 0.97 1.17 -1.67; Ru -1.79 1.03 -1.63; Ru 2.27 -1.31 -1.69; Ru -3.15 -1.31 -1.72; Ru -0.44 3.38 -1.72; Ru 0.90 -0.52 -3.81; Ru 3.63 1.04 -1.74; Ru 0.92 -3.66 -1.74"}, "other site 1": {"energy_over_the_lowest_site_eV": 0.511, "place": "an fcc hollow (above no atom of the second layer)", "nearest_neighbours_A": "3 Ru at 2.33", "height_over_the_clean_slab's_outermost_atom_A": 1.76, "most_displaced_atom_of_the_slab": "Ru, by 0.14 Å", "adatom's_Bader_charge_e": 0.53, "adatom's_Hirshfeld_moment_muB": 0.0, "change_in_the_work_function_eV": -0.65, "atoms_around_the_adatom_A": "Mo 0.00 0.00 0.00; Ru -1.43 0.82 -1.65; Ru 1.43 0.82 -1.65; Ru 0.00 -1.65 -1.65; Ru 0.00 3.13 -1.74; Ru -2.71 -1.57 -1.74; Ru 2.71 -1.57 -1.74; Ru 0.00 1.55 -3.84; Ru -1.34 -0.78 -3.84; Ru 1.34 -0.78 -3.84"}}, "clean_surface": {"work_function_eV": {"r²SCAN+rVV10": 5.15, "PBEsol": 5.18, "RPBE": 4.85}, "top_layer's_d_band_centre_from_the_Fermi_level_eV": {"r²SCAN+rVV10": {"Ru": -1.57}}}, "free_atom": {"moment_muB": {"r²SCAN+rVV10": 6.0, "PBEsol": 6.0, "RPBE": 6.0}}, "run_times": ["r²SCAN+rVV10 relaxation of a bulk metal in the DFT code (2 atoms): 12 s on 8 vCPUs (AMD EPYC).", "r²SCAN+rVV10 relaxation of a clean slab (64 atoms): 898 s on 16 vCPUs (AMD EPYC).", "search for sites and paths on the learned potential PET-MAD-S v1.6.0 (65 atoms): 199 s on 8 vCPUs (AMD EPYC).", "r²SCAN+rVV10 single points that steer the search in the DFT code, 2 runs (65 atoms): 163 to 181 s each on 16 vCPUs (AMD EPYC).", "search for sites and paths on the learned potential PET-OMAD-S v1.0.0, corrected to the DFT points so far, 5 runs (65 atoms): 46 to 107 s each on 8 vCPUs (AMD EPYC, Intel Xeon).", "r²SCAN+rVV10 points that settle a minimum, and its search for lower states, in the DFT code, 2 runs (65 atoms): 682 to 1,056 s each on 16 vCPUs (AMD EPYC).", "r²SCAN+rVV10 points that settle a saddle, and its search for lower states, in the DFT code (65 atoms): 854 s on 16 vCPUs (AMD EPYC).", "r²SCAN+rVV10 single point of a clean slab, with the search for lower states, in the DFT code (64 atoms): 752 s on 16 vCPUs (AMD EPYC).", "r²SCAN+rVV10 states of a free atom in the DFT code (1 atoms): 25 s on 8 vCPUs (AMD EPYC).", "r²SCAN+rVV10 single points for the adatom's vibrations in the DFT code, 2 runs (65 atoms): 145 to 149 s each on 16 vCPUs (AMD EPYC).", "PBEsol relaxation of a bulk metal in the DFT code (2 atoms): 8 s on 8 vCPUs (AMD EPYC).", "PBEsol relaxation of a clean slab, 2 runs (64 atoms): 13 to 207 s each on 16 vCPUs (AMD EPYC).", "PBEsol single point of a clean slab, with the search for lower states, in the DFT code (64 atoms): 151 s on 16 vCPUs (AMD EPYC).", "PBEsol states of a free atom in the DFT code (1 atoms): 10 s on 8 vCPUs (AMD EPYC).", "PBEsol points that settle a minimum, and its search for lower states, in the DFT code (65 atoms): 241 s on 16 vCPUs (AMD EPYC).", "PBEsol points that settle a saddle, and its search for lower states, in the DFT code (65 atoms): 193 s on 16 vCPUs (AMD EPYC).", "RPBE relaxation of a bulk metal in the DFT code (2 atoms): 8 s on 8 vCPUs (AMD EPYC).", "RPBE relaxation of a clean slab, 2 runs (64 atoms): 14 to 187 s each on 16 vCPUs (AMD EPYC).", "RPBE single point of a clean slab, with the search for lower states, in the DFT code (64 atoms): 196 s on 16 vCPUs (AMD EPYC).", "RPBE states of a free atom in the DFT code (1 atoms): 9 s on 8 vCPUs (AMD EPYC).", "RPBE points that settle a minimum, and its search for lower states, in the DFT code (65 atoms): 204 s on 16 vCPUs (AMD EPYC).", "RPBE points that settle a saddle, and its search for lower states, in the DFT code (65 atoms): 212 s on 16 vCPUs (AMD EPYC)."]}